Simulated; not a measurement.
{"series": "Decomposition of MOI4 in the gas", "what_changes": "the metal M", "about": "These values are gathered from the members' own records, and the series may have further members that aren't given here. A pair of members is compared in the methods that have both. The methods disagree on it if two put it in opposite orders, each by more than any stated margin, and it's otherwise too close to tell if one is within that margin. Signs are counted likewise. A percentage is null where the mean size is within the margin. Agreement between methods doesn't show that they're right.", "quantities": [{"quantity": "log10 of the forward rate per second of the first step of decomposition, or of a ceiling on it, at 300 °C", "methods_and_checks": ["Single points in Gaussian bases in the DFT code, on PBE0-D3(BJ) structures, for the single steps that a search with the learned potential OrbMol-v2 found likeliest. Saddles have transition-state theory's rates, and bonds that break without one a ceiling, from rejoining at every collision. The rates are for 10 Pa of the vapour in 100 Pa of N2, and are forward ones alone, so less is lost where the products rejoin. Surfaces, chains and routes of several steps aren't counted, and can be far faster. Against 5 measured rates of silanes' and aluminium alkyls' eliminations at high pressure, the rates were off by a mean factor of 18.1 in ωB97M-V, 19.8 in PBE0-D3(BJ) and 86.0 in r²SCAN-D4. As free-energy barriers, in ωB97M-V, 8 differences between them of over 0.2 eV (0.68 on average) were 29% off, and 100% had the right sign. So ωB97M-V missed our pass mark (tenfold, with differences under 50% off and 85% right in sign). No transition metal's rate was checked, nor the slowing at low pressure."], "members": [{"member": "MoOI4", "note": "In ωB97M-V at 300 °C the fastest is MoOI4 → MoOI3 + I, which has only a ceiling. It's for single molecules, with no oligomer counted. Its own record has doubts.", "ωB97M-V": 6.2, "PBE0-D3(BJ)": 5.0, "r²SCAN-D4": 4.9, "ωB97M(2)": 5.9}, {"member": "WOI4", "note": "In ωB97M-V at 300 °C the fastest is WOI4 → WOI3 + I, which has only a ceiling. It's for single molecules, with no oligomer counted. Its own record has doubts.", "ωB97M-V": 5.0, "PBE0-D3(BJ)": 3.0, "r²SCAN-D4": 2.7, "ωB97M(2)": 3.1, "CCSD(T)": 3.5}], "agreement": {"margin": 0.5, "all methods": {"on_each_member's_sign": {"agree": 2, "disagree": 0}, "on_each_pair's_order": {"agree": 1, "disagree": 0}}, "PBE0-D3(BJ) against ωB97M-V": {"on_each_member's_sign": {"agree": 2, "disagree": 0}, "on_each_pair's_order": {"agree": 1, "disagree": 0}, "mean_difference": -1.6, "mean_absolute_difference_as_percent_of_the_mean_size": 28.6, "mean_absolute_difference_in_changes_between_members_as_percent_of_their_mean_size": 66.7}, "r²SCAN-D4 against ωB97M-V": {"on_each_member's_sign": {"agree": 2, "disagree": 0}, "on_each_pair's_order": {"agree": 1, "disagree": 0}, "mean_difference": -1.8, "mean_absolute_difference_as_percent_of_the_mean_size": 32.1, "mean_absolute_difference_in_changes_between_members_as_percent_of_their_mean_size": 83.3}, "ωB97M(2) against ωB97M-V": {"on_each_member's_sign": {"agree": 2, "disagree": 0}, "on_each_pair's_order": {"agree": 1, "disagree": 0}, "mean_difference": -1.1, "mean_absolute_difference_as_percent_of_the_mean_size": 19.6, "mean_absolute_difference_in_changes_between_members_as_percent_of_their_mean_size": 133.3}}}]}